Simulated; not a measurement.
{"formula": "Ni2HfGa", "space_group": "Fm-3m", "property": "relaxed structure and ground state", "method": {"name": "PBE", "program": "VASP 6.6.1", "in_general": "The crystal is relaxed with density functional theory in VASP, a plane-wave PAW code, using PBE, a GGA functional, with spin. DFT starts from a learned potential's guess (PET-MAD or PET-OMat) where that lies near the starting structure, and from the starting structure too where the guess goes far. A few collinear magnetic orders are tried wherever a moment survives, and the relaxation keeps the starting symmetry unless such an order lowers it. All this is at 0 K, for perfectly ordered crystals, without zero-point energy, spin–orbit coupling, a Hubbard U or long-range dispersion forces. VASP gives the energies, forces and stresses, and our own optimiser moves the atoms and the cell, with the stress corrected for the finite cutoff."}, "structure": {"cell": {"a": 6.087}, "sites": [["Ni", "8c", 0.25, 0.25, 0.25], ["Hf", "4a", 0, 0, 0], ["Ga", "4b", 0.5, 0.5, 0.5]], "relaxed_in": "PBE", "starting_structure": "a measured one from the Crystallography Open Database", "before_relaxation": {"space_group": "Fm-3m", "cell": {"a": 6.045}, "sites": [["Ni", "8c", 0.25, 0.25, 0.25], ["Hf", "4a", 0, 0, 0], ["Ga", "4b", 0.5, 0.5, 0.5]]}}, "values": {"volume_Å3_per_atom": 14.1, "density_g_per_cm3": 10.77, "formation_energy_eV_per_atom": -0.549, "band_gap_eV": 0.0, "magnetic_order": "none"}, "measured": ["Measured at an unlisted temperature: a = 6.045 Å (Materials Letters 1, 90, 1983; COD 1523077). The relaxed volume is 2.1% larger."], "notes_on_the_results": {"notes": ["Relaxed Ni₂HfGa: space group Fm-3m, 4 atoms in the primitive cell, 14.10 Å³ per atom, 10.77 g/cm³", "Neighbours: Ni has 4 Hf at 2.64 Å, 4 Ga at 2.64 Å and 6 Ni at 3.04 Å. Hf has 8 Ni at 2.64 Å and 6 Ga at 3.04 Å. Ga has 8 Ni at 2.64 Å and 6 Hf at 3.04 Å.", "Formation energy: −0.549 eV per atom, from ferromagnetic fcc Ni (space group Fm-3m), hcp Hf (space group P6_3/mmc) and α-Ga (space group Cmce).", "Magnetism: no moments. No lower state came from starting with parallel spins.", "Band gap (PBE): none, so it is a metal. The density of states at the Fermi level, averaged over about 0.1 eV, is 0.73 per eV per atom."]}, "run_times": {"this_calculation": ["VASP, PBE single point, 3 runs (4 atoms, light settings): from 13 s (432 k-points) to 27 s (5×5×5 k-mesh, spin-polarised) on 16 vCPUs, summing to 56 s.", "The learned potential PET-OMat, finite-difference Hessian to precondition DFT's relaxation, 2 runs (4 atoms): 9 to 10 s each on 4 vCPUs (AMD EPYC).", "VASP, PBE relaxation, 2 runs (4 atoms, 2 steps): 28 s (2,000 k-points) and 29 s (7×7×7 k-mesh) on 16 vCPUs.", "VASP, PBE single point with band energies (4 atoms, 9×9×9 k-mesh, bands at 72 k-points): 42 s on 16 vCPUs (AMD EPYC).", "Together these used 43 vCPU-minutes."]}}